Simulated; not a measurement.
{"formula": "LaYMg", "space_group": "I4mm", "property": "optical response and colour of a metal", "method": {"name": "r²SCAN", "program": "dft", "known_error": "In our tests on 21 metals, its reflectance near 633 nm missed the measured one by 4 percentage points in the median, but by 19 to 28 in copper, TiN and AuAl₂, and in an earlier test by 38 in VN."}, "notes": ["The spectrum is that of independent particles, without local fields or spin–orbit coupling. The free electrons' damping isn't calculated, but taken as 0.1 eV. The transitions between bands are smeared by 0.1 eV, and their lifetimes, which would smooth peaks and dips, are left out.", "A reflectance is a flat surface's at normal incidence, and the colour is that of its mirror reflection in daylight. They and ε are means over polarisations. The film is free-standing and has that mean ε, and the sunlight is AM1.5G. The sphere is far smaller than the wavelength, and a value for a range is a mean over photon energy. The dip is the lowest clear local minimum from 390 to 750 nm, and its place is only rough.", "These are the figures of the magnetic order that is given, and can change much with that order. The plasma energy and colour can be far off if the moments are false. r²SCAN misplaces the f levels of La, so the transitions from or to them are unreliable.", "The lowest plasmon is taken as the first energy at which ε₁ rises through zero with an ε₂ under 2, or under 5 if that zero is sharp. The strongest peak of energy loss can lie far higher. Over 8 eV ε₁ often grazes zero, so the plasmon can be many eV wide, and another zero could have counted. Its energy hasn't been tested against measurement.", "The remaining notes are on the crystal's structure and ground state.", "r²SCAN can give a metal moments that are too large, or that the real one lacks, and can choose the wrong order."], "caution": "The crystal's structure or ground state is in some doubt; see the notes after the results.", "structure": {"cell": {"a": 3.79, "c": 13.312}, "sites": [["La", "2a", 0, 0, 0], ["Y", "2a", 0, 0, 0.3125], ["Mg", "2a", 0, 0, 0.667]], "relaxed_in": "r²SCAN", "starting_structure": "a calculated one from the Alexandria database"}, "values": {"unscreened_plasma_energy_of_free_electrons_eV": 2.72, "least_unscreened_plasma_energy_over_polarisations_eV": 2.19, "polarisation_of_plasmon_and_onset": "across c", "lowest_plasmon_eV": 10.58, "interband_onset_eV": null, "reflectance_percent": {"450 nm": 61, "550 nm": 62, "633 nm": 59, "650 nm": 59}, "permittivity_at_633_nm": {"ε1": -4.7, "ε2": 22}, "dip_in_reflectance": {"wavelength_nm": 690, "reflectance_percent": 58}, "interband_ε2": {"0.5 eV": 68, "0.75 eV": 60, "1 eV": 42, "1.25 eV": 24, "1.5 eV": 27, "2 eV": 21, "3 eV": 8.8, "5 eV": 3.4}, "plasmonic_quality_−ε1/ε2_at_633_nm": 0.22, "colour_CIELAB": {"L*": 83, "a*": -2, "b*": 0, "C*": 2}, "sunlight_absorbed_by_an_opaque_piece_percent": 38, "daylight_through_a_10_nm_film_percent": 23, "width_of_hyperbolic_range_eV": 0.0, "absorption_of_a_small_sphere_in_water_um2_per_um3": {"400 to 700 nm": 19, "700 to 1350 nm": 5.4}, "mean_interband_ε2_from_800_to_2500_nm": 42}, "ground_state": {"method": "r²SCAN", "program": "dft", "energy_above_hull_meV_per_atom": 29, "magnetic_order": "ferromagnetic", "kind_of_order_is_decided_in_this_method": false}, "notes_on_the_results": {"notes": ["The free electrons' plasma energy is 2.72 eV (3.0 across c and 2.2 along c). The plasmon is given for light polarised across c, where the crystal conducts best. That polarisation's ε₁ first rises through zero at 0.49 eV, but with an ε₂ of 71 that is too damped to count as a plasmon. The lowest zero that is sharp, or has little loss, is the plasmon at 10.58 eV.", "For light polarised across c, the ε₂ of the transitions between bands is already over 1 at 0.3 eV, the lowest energy that is looked at, so no onset is given. A clear window, in which it stays under 1 just above the plasmon, is looked for only where the plasmon lies under 5 eV.", "The absorption of a small sphere of it in water has no strong, clear peak between 0.5 and 5 eV, but rises to 142 μm² per μm³ by 5 eV. The sphere's plasmon needs ε₁ near −3.5 and a small ε₂.", "From 0.3 eV, the lowest energy that is looked at, to 0.48 eV, ε₁ is negative for one polarisation and positive for another, and that is the widest of several such stretches. But to count as hyperbolic it has to be larger in size than ε₂ in both, and no such range is 0.05 eV wide. Within that stretch it comes nearest at 0.30 eV, where ε is −12 + 98i across c and 51 + 83i along c.", "The remaining notes are on the crystal's structure and ground state.", "The magnetic order is undecided, since the lowest states are too close to rank with confidence."]}, "run_times": {"this_property": ["r²SCAN single point with independent-particle optics (3 atoms, 3,200 k-points, 1,600-point k-mesh for the optics, 61 bands, k·p interpolation between the k-points, spin-polarised): 1.9 min on 4 vCPUs (AMD EPYC)."]}}